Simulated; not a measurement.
{"formula": "Ta5Rh4Pd", "space_group": "P4/mmm", "property": "electric field gradients and quadrupole couplings", "method": {"name": "r²SCAN", "program": "our DFT code", "known_error": "In our tests on 74 crystals, 83 quadrupole couplings of various elements lay typically 10% from the measured ones, and within 25% four times in five, though small ones can be far off."}, "notes": ["The gradients are for atoms at rest. Vzz is the tensor's principal value of largest size. A coupling is the size of eQVzz/h, for the isotope's tabulated quadrupole moment Q (Stone, IAEA, INDC(NDS)-0833, 2021). A site's number counts its element's sites in the structure's order.", "Spin–orbit coupling is left out, which can move the gradients at and beside Ta. In our tests it moved some heavy elements' by next to nothing, and Bi's in Bi₂Se₃ by over half.", "The gradient at Pd is what is left of large parts that cancel. In our repeats of gradients over 0.3 × 10²¹ V/m² that passed our other checks, our DFT code's and VASP's sizes differed by over a quarter at 3 of 36 sites of Pd and 12 of 55 of Pt."], "caution": "Some of these results are doubtful; see the notes after them.", "values": {"sites": {"Ta1": {"Vzz_1e21_V_per_m2": null}, "Ta2": {"Vzz_1e21_V_per_m2": -1.52, "asymmetry": 0.0, "isotope": "181Ta", "quadrupole_coupling_size_MHz": 116, "highest_NQR_line_MHz": 25.0}, "Ta3": {"Vzz_1e21_V_per_m2": 1.83, "asymmetry": 0.0, "isotope": "181Ta", "quadrupole_coupling_size_MHz": 140, "highest_NQR_line_MHz": 30.1}, "Rh1": {"Vzz_1e21_V_per_m2": 2.21, "asymmetry": 0.0}, "Rh2": {"Vzz_1e21_V_per_m2": 0.74, "asymmetry": 0.0}, "Pd": {"Vzz_1e21_V_per_m2": -4.69, "asymmetry": 0.0, "Vzz_axis": "along c", "isotope": "105Pd", "quadrupole_coupling_size_MHz": 74.8, "highest_NQR_line_MHz": 22.4}}}, "structure": {"cell": {"a": 2.844, "c": 19.42}, "sites": [["Ta", "1a", 0, 0, 0], ["Ta", "2g", 0, 0, 0.1977], ["Ta", "2g", 0, 0, 0.3949], ["Rh", "2h", 0.5, 0.5, 0.0984], ["Rh", "2h", 0.5, 0.5, 0.297], ["Pd", "1d", 0.5, 0.5, 0.5]], "relaxed_in": "r²SCAN", "starting_structure": "a calculated one from the Alexandria database"}, "ground_state": {"method": "r²SCAN", "program": "our DFT code", "energy_above_hull_meV_per_atom": 42, "magnetic_order": "none"}, "notes_on_the_results": {"notes": ["In 10²¹ V/m², Vzz comes out as +0.06 (asymmetry 0.00) at Ta1. That isn't given as a value, since it changes much with the k-points.", "By Löwdin's projections, Pd's d orbitals hold 9.17 electrons, and dxy + dx²−y² − (dxz + dyz)/2 − dz² is +0.04, with z along the axis of Vzz. These counts move charge from anions to cations, so they compare only between sites with like neighbours, and to about 0.03 electron. A positive imbalance makes Vzz more positive, but uneven p orbitals, which aren't counted, often outweigh it.", "At Ta2, Ta3, Rh1 and Rh2, a coarser mesh of k-points may change the gradient by up to a quarter, or by 0.04 × 10²¹ V/m² where it is small."]}, "run_times": {"this_property": ["Our DFT code, r²SCAN single point with electric field gradients (10 atoms, 2,400 k-points): 20 s on 16 vCPUs (AMD EPYC).", "Our DFT code, r²SCAN single point with electric field gradients (10 atoms, 1,156 k-points): 33 s on 4 vCPUs (AMD EPYC).", "Our DFT code, r²SCAN single point (10 atoms, 576 k-points): 32 s on 4 vCPUs (AMD EPYC).", "Together these used 9.7 vCPU-minutes."]}}